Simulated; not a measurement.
{"formula": "AgPdTe", "space_group": "P4/nmm", "property": "orbital make-up of the electronic states", "method": {"name": "r²SCAN, with Löwdin's projections of the states", "program": "our DFT code", "known_error": "In our tests on 61 crystals, our DFT code and VASP agreed within 0.05 eV on a centre and 1 point on a share nine times in ten, but another choice of orbitals often changes a share by 10 to 60% of itself, and typically moves a centre by 0.1 eV, or by 0.3 for an early metal's d and 0.7 for a metal's p."}, "notes": ["Our DFT code projects the states on free atoms' orbitals, made orthogonal by Löwdin's method, and our own script averages over energy, so counts and shares are approximate.", "A shell's centre is the mean energy of the middle 80% of its filled states, over all its element's atoms, and its marks are the means around their 10% and 90% points. Its count includes its share of the bonds, so a formally empty shell has one too.", "Energies are from the Fermi level, and states are counted down to −12 eV, or −17 for Te 5s and Te 5p. A shell may have gaps between its marks, so its centre is a mean and needn't be a level. Weight in a distant band can pull a mark far out, and the centre too.", "Densities of states are of both spins, and are converged to about 5%, except beside narrow peaks and in dips. Those at the Fermi level are averaged over about 0.1 eV, so beside a steep edge they take in its tail.", "The rest of the states lies in shells that aren't named, such as most elements' outer s, or in no orbital, as between the atoms. Most metals' empty p shells aren't projected on, so their neighbours' counts and shares take in part of that weight.", "These states are calculated without spin–orbit coupling, which would split Te 5p."], "structure": {"origin_choice": 2, "cell": {"a": 4.409, "c": 6.372}, "sites": [["Ag", "2c", 0.25, 0.25, 0.289], ["Pd", "2a", 0.75, 0.25, 0], ["Te", "2c", 0.25, 0.25, 0.7345]], "relaxed_in": "r²SCAN", "starting_structure": "a calculated one from the Alexandria database"}, "values": {"filled_shells": {"Ag 4d": {"electrons_per_atom": 9.8, "centre_eV": -4.45, "lower_mark_eV": -5.5, "upper_mark_eV": -2.9}, "Pd 4d": {"electrons_per_atom": 9.3, "centre_eV": -2.8, "lower_mark_eV": -5.0, "upper_mark_eV": -1.0}, "Te 5s": {"electrons_per_atom": 1.8, "centre_eV": -12.04, "lower_mark_eV": -12.6, "upper_mark_eV": -6.5}, "Te 5p": {"electrons_per_atom": 4.4, "centre_eV": -3.84, "lower_mark_eV": -6.1, "upper_mark_eV": -0.6}}, "states_at_the_fermi_level_per_eV_per_atom": 0.46, "mean_states_per_eV_per_atom_in_ranges_from_the_fermi_level": {"−1.5 to 0 eV": 0.64, "−0.3 to 0 eV": 0.52, "0 to 0.3 eV": 0.47, "0 to 1.5 eV": 0.24}, "shares_at_the_fermi_level_percent": {"Te 5p": 50, "Pd 4d": 32, "Ag 4d": 6, "Te 5s": 2, "the rest": 9}, "states_at_the_fermi_level_per_eV_per_atom_of_its_element": {"Ag 4d": 0.087, "Pd 4d": 0.45, "Te 5s": 0.026, "Te 5p": 0.7}}, "ground_state": {"method": "r²SCAN", "program": "our DFT code", "energy_above_hull_meV_per_atom": 62, "magnetic_order": "none"}, "notes_on_the_results": {"notes": ["Within 1.5 eV of the Fermi level the density of states, per eV and atom and averaged over about 0.1 eV, is highest (1.17) at −0.80 eV. It stays above half of that from −1.13 to −0.48 eV. Within 1.5 eV of the Fermi level it is lowest (0.017) at +1.05 eV."]}, "run_times": {"this_property": ["Our DFT code, r²SCAN single point with density of states (6 atoms, 384 k-points, 2,475-point k-mesh for the density of states): 32 s on 4 vCPUs (AMD EPYC)."]}}